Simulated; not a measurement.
{"material": "amorphous Si₀.₉Be₀.₁O₁.₉ on Si", "family": "amorphous insulators on silicon, germanium and other cubic channels", "design": {"channel": "Si", "host": "Si", "guest": "Be", "share": 0.1, "nitrogen": 0}, "what": "one periodic stack of amorphous Si₀.₉Be₀.₁O₁.₉ and Si(001), with two interfaces", "formula": "Be4O100Si128", "method": "A stack is periodic, with two abrupt interfaces on Si(001), and has no native oxide, interlayer, hydrogen or fixed charge. The insulator has just enough extra anions to take the electrons of the faces' cut bonds. The insulator was melted and quenched between the faces by the learned potential PET-MAD, with every mass set to 25 u, under restraints that keep the channel whole, its back bonds free of anions, the anions apart and the film unpolarised. Then r²SCAN relaxed it for up to about eight steps at one k-point, with the channel's inner planes held, and lined up the two sides by the potentials at their atoms. The insulator's edges are medians over 6 cells of the glass alone, which PET-MAD quenched and r²SCAN relaxed. They are from PBE0 with 1/ε∞ of exact exchange, in one snapshot of PET-MAD's zero-point and 300 K vibrations. The channel's edges are HSE06's at r²SCAN's lattice, with the valence edge raised as spin–orbit coupling raises r²SCAN's. The code is our DFT code, but for the channel's lattice and spin–orbit shift and the glass's ε∞, which are VASP's.", "check_against_measurements": {"summary": "This method failed its check, against internal photoemission from one group on 12 channels and photoemission from seven groups on silicon. Between channels, a change in the insulator's conduction edge over the channel's valence edge was 0.68 eV off (root mean square), where 0.5 was allowed and predicting no change gives 0.70. A change of insulator was 0.69 eV off for electrons, against 0.64, and 0.87 for holes, against 0.92. Without silica, both were about twice as far off as predicting no change. Against internal photoemission, the conduction edges of insulators other than silica lay 0.5 eV too low on silicon, on average, and 0.5 eV too high on germanium. Barriers for holes were 0.7 eV too high on average, and Al₂O₃'s and HfO₂'s on silicon 0.9 to 2.3 eV too high. Nine of the alloy channels weren't compared, SiGe among them. The channel's gap, which the barrier for electrons subtracts, is unchecked, as are the density, the permittivity and the bonds.", "properties": {}}, "caveats": ["The potential feels no long-range field, and it sets where the ions near the interface end up, and so the interface's dipole. Melting eight pairs again in r²SCAN moved their mean barriers by up to 0.7 eV, and the standard errors leave that out.", "A stack has a gap if r²SCAN gives it over 0.3 eV at its one k-point. The others are averaged in, and the mean is unsound if they are the majority.", "By our own rule, a cell is partly crystallised if its cations' strongest Bragg peak is over half a perfect crystal's. Glassy ones have 0.15 to 0.4 of it, and some lie between.", "The hybrid's gaps of these glasses can miss those of real films by about 2 eV either way. Silica's is 9.9 eV against a measured 8.9 (Afanas'ev and Stesmans, 2000)."], "against_photoemission": "This very pair wasn't compared. In the check's SiO₂ on Si, the insulator's conduction edge over the channel's valence edge is 0.11 eV below the median of 3 series of measurements (whose values span 0.2 eV), and the barrier for holes is 1.13 eV above the median of 5 series of measurements (whose values span 0.5 eV). This design may miss by another amount.", "this_stack": {"electron_barrier_ev": 3.256, "hole_barrier_ev": 5.14, "r2scan_gap_at_one_k_point_ev": 1.206}, "mean_of_all_stacks": {"electron_barrier_ev": 3.124, "hole_barrier_ev": 5.275, "percent_with_a_gap": 60.0}, "partly_crystallised": false, "strongest_bragg_peak_of_the_cations": 0.193, "mean_atom_of_the_channel_faces": {"bonds_to_insulator_anions": 2.0, "bonds_to_insulator_cations": 0.0, "bonds_along_the_face": 0.0, "share_with_under_four_bonds": 0.0}, "largest_force_left_ev_angstrom": 0.023, "quench_ps": 13.8, "structure_from_learned_potential": {"lattice_angstrom": [[10.88, 0.0, 0.0], [0.0, 10.88, 0.0], [0.0, 0.0, 32.85]], "sites_fractional": [["Si", 0.9877, 0.9596, 0.4184], ["Si", 0.2657, 0.2878, 0.4153], ["Si", 0.0003, 0.4888, 0.4213], ["Si", 0.3048, 0.7855, 0.4078], ["Si", 0.4983, 0.0, 0.4034], ["Si", 0.6948, 0.2061, 0.4199], ["Si", 0.4839, 0.4794, 0.4134], ["Si", 0.7552, 0.7794, 0.4162], ["Si", 0.1287, 0.3904, 0.3725], ["Si", 0.3623, 0.1338, 0.3726], ["Si", 0.1289, 0.8672, 0.3732], ["Si", 0.3914, 0.6273, 0.3697], ["Si", 0.6194, 0.3611, 0.374], ["Si", 0.876, 0.1229, 0.3823], ["Si", 0.6343, 0.8793, 0.3671], ["Si", 0.8642, 0.6164, 0.3803], ["Si", 0.999, 0.2512, 0.3355], ["Si", 0.2442, 0.0008, 0.3314], ["Si", 0.996, 0.7397, 0.3342], ["Si", 0.2548, 0.508, 0.3303], ["Si", 0.4946, 0.2477, 0.3304], ["Si", 0.7617, 0.01, 0.3313], ["Si", 0.5085, 0.7526, 0.3285], ["Si", 0.7467, 0.4953, 0.334], ["Si", 0.125, 0.125, 0.2898], ["Si", 0.375, 0.375, 0.2898], ["Si", 0.125, 0.625, 0.2898], ["Si", 0.375, 0.875, 0.2898], ["Si", 0.625, 0.125, 0.2898], ["Si", 0.875, 0.375, 0.2898], ["Si", 0.625, 0.625, 0.2898], ["Si", 0.875, 0.875, 0.2898], ["Si", 0.0, 0.0, 0.2484], ["Si", 0.25, 0.25, 0.2484], ["Si", 0.0, 0.5, 0.2484], ["Si", 0.25, 0.75, 0.2484], ["Si", 0.5, 0.0, 0.2484], ["Si", 0.75, 0.25, 0.2484], ["Si", 0.5, 0.5, 0.2484], ["Si", 0.75, 0.75, 0.2484], ["Si", 0.125, 0.375, 0.207], ["Si", 0.375, 0.125, 0.207], ["Si", 0.125, 0.875, 0.207], ["Si", 0.375, 0.625, 0.207], ["Si", 0.625, 0.375, 0.207], ["Si", 0.875, 0.125, 0.207], ["Si", 0.625, 0.875, 0.207], ["Si", 0.875, 0.625, 0.207], ["Si", 0.0, 0.25, 0.1656], ["Si", 0.25, 0.0, 0.1656], ["Si", 0.0, 0.75, 0.1656], ["Si", 0.25, 0.5, 0.1656], ["Si", 0.5, 0.25, 0.1656], ["Si", 0.75, 0.0, 0.1656], ["Si", 0.5, 0.75, 0.1656], ["Si", 0.75, 0.5, 0.1656], ["Si", 0.125, 0.125, 0.1242], ["Si", 0.375, 0.375, 0.1242], ["Si", 0.125, 0.625, 0.1242], ["Si", 0.375, 0.875, 0.1242], ["Si", 0.625, 0.125, 0.1242], ["Si", 0.875, 0.375, 0.1242], ["Si", 0.625, 0.625, 0.1242], ["Si", 0.875, 0.875, 0.1242], ["Si", 0.9981, 0.9994, 0.0825], ["Si", 0.256, 0.2471, 0.0842], ["Si", 0.0059, 0.4933, 0.0814], ["Si", 0.2535, 0.7511, 0.0836], ["Si", 0.5029, 0.9944, 0.0822], ["Si", 0.7504, 0.2537, 0.083], ["Si", 0.5018, 0.496, 0.0843], ["Si", 0.7586, 0.7462, 0.082], ["Si", 0.1457, 0.3735, 0.0408], ["Si", 0.3753, 0.1217, 0.0424], ["Si", 0.1256, 0.8722, 0.0425], ["Si", 0.3855, 0.6267, 0.0445], ["Si", 0.6208, 0.3735, 0.0411], ["Si", 0.8828, 0.1374, 0.042], ["Si", 0.6383, 0.8751, 0.0409], ["Si", 0.8796, 0.6159, 0.0392], ["Si", 0.0342, 0.2386, 0.0002], ["Si", 0.2256, 0.0224, 0.0028], ["Si", 0.0386, 0.7132, 0.0027], ["Si", 0.2606, 0.5159, 0.0003], ["Si", 0.5149, 0.2266, 0.0006], ["Si", 0.7361, 0.0341, 0.0033], ["Si", 0.5339, 0.723, 0.0042], ["Si", 0.7292, 0.511, 0.9996], ["O", 0.0487, 0.9664, 0.7447], ["Si", 0.3046, 0.7234, 0.4954], ["Si", 0.0418, 0.6392, 0.7868], ["Si", 0.5874, 0.6552, 0.4828], ["O", 0.1048, 0.3571, 0.8468], ["O", 0.1162, 0.8354, 0.635], ["O", 0.8077, 0.0039, 0.9607], ["Si", 0.2634, 0.8169, 0.6312], ["Si", 0.0635, 0.2962, 0.481], ["O", 0.0526, 0.9481, 0.8233], ["O", 0.264, 0.998, 0.7792], ["O", 0.7637, 0.2039, 0.7717], ["O", 0.7836, 0.4008, 0.5269], ["O", 0.2036, 0.6307, 0.5175], ["Si", 0.4022, 0.3776, 0.9277], ["Si", 0.9306, 0.8737, 0.7401], ["Si", 0.4654, 0.4007, 0.5585], ["O", 0.6682, 0.038, 0.8975], ["O", 0.6233, 0.1266, 0.9904], ["Be", 0.1663, 0.1786, 0.6874], ["O", 0.7038, 0.1548, 0.6151], ["O", 0.3208, 0.379, 0.5545], ["Si", 0.5886, 0.4198, 0.8517], ["O", 0.9448, 0.1393, 0.583], ["O", 0.1685, 0.1947, 0.5598], ["O", 0.9058, 0.2283, 0.8378], ["O", 0.2748, 0.7031, 0.4477], ["O", 0.4112, 0.8906, 0.9001], ["Si", 0.4509, 0.6583, 0.6012], ["Si", 0.1539, 0.5632, 0.7096], ["O", 0.7748, 0.4341, 0.9597], ["Si", 0.9355, 0.5817, 0.872], ["O", 0.523, 0.9511, 0.6491], ["Si", 0.3532, 0.0639, 0.7451], ["O", 0.7295, 0.0592, 0.823], ["Si", 0.595, 0.6278, 0.6821], ["Si", 0.4146, 0.2994, 0.7868], ["O", 0.6695, 0.1874, 0.5371], ["O", 0.9245, 0.8453, 0.691], ["O", 0.4034, 0.8943, 0.4232], ["O", 0.4399, 0.1641, 0.7686], ["O", 0.5175, 0.046, 0.5763], ["O", 0.5441, 0.5386, 0.7181], ["O", 0.5732, 0.7684, 0.6982], ["Si", 0.3067, 0.6399, 0.8161], ["O", 0.9682, 0.5702, 0.8234], ["O", 0.1398, 0.6043, 0.9927], ["Si", 0.8009, 0.5439, 0.5399], ["O", 0.9698, 0.3646, 0.4495], ["O", 0.9892, 0.3208, 0.9611], ["O", 0.3993, 0.6048, 0.78], ["Si", 0.5996, 0.1703, 0.5809], ["O", 0.1845, 0.2485, 0.4555], ["Si", 0.0574, 0.6347, 0.5018], ["Be", 0.7644, 0.0611, 0.7716], ["O", 0.5426, 0.3798, 0.5164], ["O", 0.2935, 0.9591, 0.9642], ["Si", 0.3501, 0.8415, 0.9412], ["O", 0.3448, 0.4796, 0.96], ["O", 0.2456, 0.7391, 0.933], ["Be", 0.6958, 0.6755, 0.8619], ["O", 0.4549, 0.2706, 0.9575], ["O", 0.9418, 0.5822, 0.5282], ["O", 0.94, 0.6676, 0.6363], ["Si", 0.1024, 0.7559, 0.9191], ["O", 0.2645, 0.1252, 0.7111], ["O", 0.782, 0.5576, 0.5887], ["O", 0.6896, 0.6191, 0.5171], ["O", 0.256, 0.8632, 0.505], ["O", 0.288, 0.5225, 0.846], ["O", 0.0861, 0.5366, 0.7532], ["Si", 0.6758, 0.3114, 0.5099], ["O", 0.7074, 0.2761, 0.4634], ["O", 0.6611, 0.7556, 0.4547], ["O", 0.5119, 0.7915, 0.588], ["O", 0.8093, 0.9435, 0.7546], ["O", 0.0744, 0.2385, 0.6619], ["O", 0.3045, 0.6884, 0.6083], ["Si", 0.4715, 0.9312, 0.603], ["O", 0.9095, 0.4473, 0.8946], ["O", 0.0605, 0.6396, 0.8926], ["O", 0.3012, 0.5744, 0.7102], ["O", 0.0743, 0.9818, 0.5396], ["Si", 0.4649, 0.8522, 0.857], ["O", 0.9951, 0.1841, 0.5042], ["O", 0.8246, 0.6762, 0.8778], ["O", 0.1252, 0.1244, 0.9861], ["Si", 0.8395, 0.5576, 0.6344], ["O", 0.4625, 0.7812, 0.9656], ["O", 0.622, 0.8206, 0.8591], ["O", 0.4782, 0.5449, 0.5706], ["Si", 0.8729, 0.357, 0.932], ["O", 0.9094, 0.4255, 0.6423], ["Si", 0.0171, 0.763, 0.6638], ["Si", 0.7696, 0.2183, 0.82], ["Si", 0.0391, 0.9907, 0.8705], ["Si", 0.2499, 0.3805, 0.8538], ["O", 0.5945, 0.0929, 0.4288], ["Si", 0.1794, 0.3433, 0.5591], ["Si", 0.1107, 0.9026, 0.5004], ["O", 0.2851, 0.3406, 0.8999], ["O", 0.6937, 0.3094, 0.8495], ["Si", 0.0424, 0.1236, 0.5476], ["O", 0.632, 0.6205, 0.9864], ["O", 0.3755, 0.384, 0.4294], ["O", 0.1735, 0.6939, 0.8035], ["O", 0.4496, 0.9633, 0.7271], ["O", 0.1041, 0.6949, 0.696], ["O", 0.3809, 0.7494, 0.8386], ["O", 0.6301, 0.5595, 0.8493], ["Si", 0.1172, 0.0178, 0.7845], ["O", 0.1138, 0.3967, 0.5994], ["O", 0.8696, 0.8699, 0.4299], ["Si", 0.4099, 0.5246, 0.7387], ["O", 0.5546, 0.5427, 0.452], ["O", 0.0097, 0.7702, 0.9579], ["O", 0.3213, 0.9293, 0.6045], ["O", 0.0541, 0.5816, 0.4556], ["O", 0.0983, 0.1278, 0.8719], ["O", 0.9585, 0.7475, 0.7665], ["O", 0.5009, 0.9846, 0.8364], ["O", 0.5194, 0.2957, 0.5894], ["Si", 0.4716, 0.875, 0.6882], ["Si", 0.0526, 0.376, 0.6444], ["O", 0.4536, 0.7037, 0.5016], ["O", 0.11, 0.3885, 0.5172], ["O", 0.3375, 0.8198, 0.6747], ["O", 0.377, 0.3825, 0.748], ["O", 0.5081, 0.6099, 0.6432], ["O", 0.107, 0.8878, 0.8968], ["O", 0.0275, 0.7802, 0.4995], ["O", 0.9001, 0.0046, 0.8877], ["O", 0.5178, 0.3786, 0.8103], ["Be", 0.8307, 0.1506, 0.6033], ["Si", 0.0528, 0.2227, 0.8358], ["O", 0.0919, 0.1646, 0.7921], ["Si", 0.8021, 0.0726, 0.917], ["O", 0.8173, 0.2209, 0.9205], ["O", 0.3097, 0.2866, 0.8214], ["O", 0.5112, 0.4079, 0.8951], ["Si", 0.6423, 0.9801, 0.8533], ["O", 0.1235, 0.4615, 0.6765], ["O", 0.0748, 0.9781, 0.4589], ["O", 0.7336, 0.5877, 0.6685]]}, "structure_after_r2scan": {"lattice_angstrom": [[10.88, 0.0, 0.0], [0.0, 10.88, 0.0], [0.0, 0.0, 32.85]], "sites_fractional": [["Si", 0.9785, 0.9599, 0.4167], ["Si", 0.2566, 0.2912, 0.4143], ["Si", 0.9909, 0.4928, 0.4191], ["Si", 0.2973, 0.7876, 0.4065], ["Si", 0.4912, 0.0012, 0.4025], ["Si", 0.6879, 0.2053, 0.4187], ["Si", 0.4753, 0.4802, 0.4124], ["Si", 0.7464, 0.7804, 0.4146], ["Si", 0.1223, 0.3941, 0.3715], ["Si", 0.3552, 0.1359, 0.3728], ["Si", 0.1224, 0.8692, 0.3723], ["Si", 0.3855, 0.629, 0.3692], ["Si", 0.6133, 0.3615, 0.3739], ["Si", 0.8698, 0.1244, 0.3822], ["Si", 0.6275, 0.8814, 0.366], ["Si", 0.8555, 0.6171, 0.3792], ["Si", 0.9962, 0.2504, 0.335], ["Si", 0.2426, 0.0, 0.3311], ["Si", 0.9931, 0.7385, 0.3336], ["Si", 0.2531, 0.5068, 0.3297], ["Si", 0.4912, 0.2458, 0.3302], ["Si", 0.7596, 0.009, 0.3309], ["Si", 0.5059, 0.7507, 0.328], ["Si", 0.7427, 0.4928, 0.3333], ["Si", 0.125, 0.125, 0.2898], ["Si", 0.375, 0.375, 0.2898], ["Si", 0.125, 0.625, 0.2898], ["Si", 0.375, 0.875, 0.2898], ["Si", 0.625, 0.125, 0.2898], ["Si", 0.875, 0.375, 0.2898], ["Si", 0.625, 0.625, 0.2898], ["Si", 0.875, 0.875, 0.2898], ["Si", 0.0, 0.0, 0.2484], ["Si", 0.25, 0.25, 0.2484], ["Si", 0.0, 0.5, 0.2484], ["Si", 0.25, 0.75, 0.2484], ["Si", 0.5, 0.0, 0.2484], ["Si", 0.75, 0.25, 0.2484], ["Si", 0.5, 0.5, 0.2484], ["Si", 0.75, 0.75, 0.2484], ["Si", 0.125, 0.375, 0.207], ["Si", 0.375, 0.125, 0.207], ["Si", 0.125, 0.875, 0.207], ["Si", 0.375, 0.625, 0.207], ["Si", 0.625, 0.375, 0.207], ["Si", 0.875, 0.125, 0.207], ["Si", 0.625, 0.875, 0.207], ["Si", 0.875, 0.625, 0.207], ["Si", 0.0, 0.25, 0.1656], ["Si", 0.25, 0.0, 0.1656], ["Si", 0.0, 0.75, 0.1656], ["Si", 0.25, 0.5, 0.1656], ["Si", 0.5, 0.25, 0.1656], ["Si", 0.75, 0.0, 0.1656], ["Si", 0.5, 0.75, 0.1656], ["Si", 0.75, 0.5, 0.1656], ["Si", 0.125, 0.125, 0.1242], ["Si", 0.375, 0.375, 0.1242], ["Si", 0.125, 0.625, 0.1242], ["Si", 0.375, 0.875, 0.1242], ["Si", 0.625, 0.125, 0.1242], ["Si", 0.875, 0.375, 0.1242], ["Si", 0.625, 0.625, 0.1242], ["Si", 0.875, 0.875, 0.1242], ["Si", 0.9974, 0.9999, 0.0823], ["Si", 0.2547, 0.2482, 0.0837], ["Si", 0.0048, 0.4945, 0.0812], ["Si", 0.2528, 0.7516, 0.0834], ["Si", 0.5026, 0.9947, 0.0819], ["Si", 0.75, 0.2534, 0.0826], ["Si", 0.5009, 0.4963, 0.084], ["Si", 0.7565, 0.7478, 0.0815], ["Si", 0.1423, 0.3739, 0.0402], ["Si", 0.374, 0.1216, 0.042], ["Si", 0.1243, 0.8722, 0.0419], ["Si", 0.3836, 0.6266, 0.0441], ["Si", 0.6187, 0.3727, 0.0406], ["Si", 0.8806, 0.1362, 0.0408], ["Si", 0.635, 0.8753, 0.0392], ["Si", 0.8778, 0.6168, 0.0387], ["Si", 0.0329, 0.2373, 0.9994], ["Si", 0.225, 0.0219, 0.0025], ["Si", 0.0364, 0.7146, 0.0019], ["Si", 0.2568, 0.5174, 1.0], ["Si", 0.5113, 0.2274, 0.9997], ["Si", 0.732, 0.0357, 0.0017], ["Si", 0.5308, 0.7212, 0.0029], ["Si", 0.7272, 0.5105, 0.9995], ["O", 0.0358, 0.9707, 0.7421], ["Si", 0.2909, 0.7252, 0.494], ["Si", 0.0327, 0.6438, 0.7862], ["Si", 0.5747, 0.659, 0.4811], ["O", 0.0975, 0.3599, 0.8435], ["O", 0.103, 0.833, 0.6324], ["O", 0.8009, 0.0056, 0.9584], ["Si", 0.2505, 0.8155, 0.6289], ["Si", 0.0498, 0.2994, 0.4785], ["O", 0.0422, 0.9522, 0.8206], ["O", 0.2517, 0.0011, 0.7756], ["O", 0.7488, 0.2023, 0.7689], ["O", 0.768, 0.404, 0.5256], ["O", 0.1897, 0.6321, 0.5159], ["Si", 0.3933, 0.378, 0.927], ["Si", 0.9198, 0.8754, 0.7378], ["Si", 0.4488, 0.3989, 0.5555], ["O", 0.6594, 0.0431, 0.8952], ["O", 0.6198, 0.1287, 0.9879], ["Be", 0.1572, 0.179, 0.6824], ["O", 0.6855, 0.1594, 0.615], ["O", 0.3042, 0.3791, 0.5504], ["Si", 0.5779, 0.4189, 0.85], ["O", 0.9217, 0.14, 0.5794], ["O", 0.1465, 0.2007, 0.559], ["O", 0.8951, 0.2345, 0.8336], ["O", 0.2621, 0.7062, 0.4463], ["O", 0.4073, 0.8896, 0.8988], ["Si", 0.4379, 0.6569, 0.5984], ["Si", 0.1392, 0.5613, 0.708], ["O", 0.775, 0.4346, 0.9594], ["Si", 0.9284, 0.5833, 0.8715], ["O", 0.5108, 0.9462, 0.6468], ["Si", 0.3419, 0.0667, 0.7419], ["O", 0.7216, 0.0575, 0.8208], ["Si", 0.5805, 0.625, 0.68], ["Si", 0.4033, 0.2998, 0.7858], ["O", 0.6576, 0.1893, 0.5366], ["O", 0.9147, 0.8446, 0.6889], ["O", 0.397, 0.8946, 0.4223], ["O", 0.4285, 0.1664, 0.7658], ["O", 0.5064, 0.0444, 0.5745], ["O", 0.5276, 0.5341, 0.7152], ["O", 0.5571, 0.7648, 0.697], ["Si", 0.2968, 0.6417, 0.8141], ["O", 0.9581, 0.5748, 0.8224], ["O", 0.1378, 0.6067, 0.9906], ["Si", 0.7854, 0.5471, 0.5382], ["O", 0.9578, 0.3675, 0.4464], ["O", 0.988, 0.3157, 0.9592], ["O", 0.3813, 0.6115, 0.7754], ["Si", 0.5845, 0.1713, 0.5797], ["O", 0.1741, 0.2527, 0.4546], ["Si", 0.0432, 0.6375, 0.5006], ["Be", 0.7512, 0.0601, 0.7692], ["O", 0.528, 0.3769, 0.514], ["O", 0.2932, 0.9592, 0.9635], ["Si", 0.3466, 0.8407, 0.9402], ["O", 0.3384, 0.4814, 0.959], ["O", 0.2389, 0.743, 0.9305], ["Be", 0.6877, 0.6735, 0.8612], ["O", 0.4481, 0.2718, 0.9567], ["O", 0.9258, 0.5857, 0.5265], ["O", 0.927, 0.6645, 0.6349], ["Si", 0.0954, 0.7602, 0.9178], ["O", 0.2557, 0.1278, 0.7071], ["O", 0.7656, 0.5612, 0.5871], ["O", 0.6743, 0.623, 0.5162], ["O", 0.2429, 0.8647, 0.5043], ["O", 0.2822, 0.5208, 0.8427], ["O", 0.0786, 0.5412, 0.7528], ["Si", 0.663, 0.3114, 0.5085], ["O", 0.6986, 0.2749, 0.4627], ["O", 0.6511, 0.7571, 0.453], ["O", 0.4987, 0.7899, 0.5849], ["O", 0.7971, 0.9438, 0.7516], ["O", 0.0642, 0.237, 0.6563], ["O", 0.2918, 0.6873, 0.6061], ["Si", 0.4593, 0.929, 0.6005], ["O", 0.9068, 0.4479, 0.8937], ["O", 0.053, 0.6438, 0.8912], ["O", 0.2868, 0.5653, 0.7053], ["O", 0.0599, 0.9864, 0.5378], ["Si", 0.4588, 0.8511, 0.8555], ["O", 0.98, 0.1874, 0.5013], ["O", 0.8154, 0.6749, 0.8776], ["O", 0.1251, 0.124, 0.9852], ["Si", 0.8245, 0.5564, 0.6324], ["O", 0.4576, 0.7744, 0.9636], ["O", 0.616, 0.8207, 0.8575], ["O", 0.4624, 0.5427, 0.5681], ["Si", 0.8708, 0.357, 0.9313], ["O", 0.893, 0.4225, 0.6383], ["Si", 0.0053, 0.7608, 0.6616], ["Si", 0.7581, 0.218, 0.8171], ["Si", 0.0288, 0.9937, 0.8681], ["Si", 0.242, 0.3803, 0.8527], ["O", 0.5888, 0.0917, 0.4281], ["Si", 0.1622, 0.3484, 0.5568], ["Si", 0.098, 0.905, 0.4992], ["O", 0.2746, 0.3435, 0.8992], ["O", 0.68, 0.3057, 0.847], ["Si", 0.0233, 0.1274, 0.5451], ["O", 0.629, 0.6183, 0.9852], ["O", 0.3667, 0.3861, 0.4289], ["O", 0.1631, 0.6989, 0.8037], ["O", 0.4372, 0.9644, 0.7242], ["O", 0.0937, 0.6934, 0.6935], ["O", 0.3761, 0.7477, 0.8368], ["O", 0.6225, 0.5579, 0.848], ["Si", 0.1055, 0.0221, 0.7817], ["O", 0.1028, 0.4067, 0.5978], ["O", 0.8618, 0.8692, 0.4287], ["Si", 0.3934, 0.5232, 0.736], ["O", 0.5439, 0.5438, 0.4514], ["O", 0.0055, 0.7729, 0.9571], ["O", 0.3091, 0.9281, 0.6024], ["O", 0.0396, 0.5863, 0.4542], ["O", 0.0864, 0.1317, 0.8689], ["O", 0.9504, 0.7509, 0.7647], ["O", 0.4932, 0.9835, 0.8344], ["O", 0.4995, 0.2939, 0.5871], ["Si", 0.4578, 0.8727, 0.6861], ["Si", 0.0373, 0.3764, 0.6415], ["O", 0.4406, 0.7068, 0.4997], ["O", 0.0912, 0.3928, 0.5153], ["O", 0.3231, 0.8191, 0.6727], ["O", 0.3581, 0.3839, 0.7482], ["O", 0.4972, 0.61, 0.6402], ["O", 0.0966, 0.8912, 0.8945], ["O", 0.0142, 0.7831, 0.499], ["O", 0.8893, 0.0077, 0.8847], ["O", 0.5074, 0.3822, 0.8077], ["Be", 0.8119, 0.1528, 0.6022], ["Si", 0.0421, 0.2266, 0.833], ["O", 0.082, 0.1689, 0.7891], ["Si", 0.7939, 0.0758, 0.9152], ["O", 0.8114, 0.2238, 0.9181], ["O", 0.3043, 0.282, 0.8219], ["O", 0.4996, 0.4066, 0.893], ["Si", 0.6343, 0.9808, 0.8518], ["O", 0.0964, 0.4575, 0.6773], ["O", 0.0645, 0.9792, 0.4575], ["O", 0.7202, 0.5856, 0.6671]]}, "definitions": "The barrier for holes is the channel's valence edge less the insulator's, and that for electrons is the insulator's conduction edge less the channel's. By our own rule, the glass's valence edge passes over one filled level for every 20 anions, which in oxides usually puts it 0.2 to 0.7 eV under the highest, and with nitrogen can put it further. Its conduction edge passes over up to as many empty levels that are spread over fewer than ten atoms.", "run_times": ["r²SCAN and HSE06 on the channel's crystal in our DFT code (8 atoms): 26 s on 16 vCPUs (Intel Xeon).", "melt, quench and vibrations of the glass with PET-MAD, 6 runs (116 atoms): 2,391 to 2,605 s each on 4 vCPUs (AMD EPYC).", "r²SCAN relaxation of the glass in our DFT code, 6 runs (116 atoms): 122 to 390 s each on 16 vCPUs (AMD EPYC, Intel Xeon).", "levels of the glass in our DFT code, once with HSE06 and twice with dielectric-dependent PBE0, 6 runs (116 atoms): 245 to 318 s each on 16 vCPUs (AMD EPYC, Intel Xeon).", "melt and quench of the insulator on the channel with PET-MAD, 10 runs (232 atoms): 1,184 to 1,641 s each on 16 vCPUs (AMD EPYC).", "r²SCAN relaxation of the stack in our DFT code, 10 runs (232 atoms): 97 to 376 s each on 16 vCPUs (AMD EPYC, Intel Xeon)."]}